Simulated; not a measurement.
{"formula": "ScCu3", "space_group": "Pmmn", "property": "Bader charges", "method": {"name": "r²SCAN, with Bader's analysis of the density", "program": "our DFT code", "known_error": "In our tests on over 100 crystals, our DFT code's and VASP's mean charges of an element differed by 0.01 e in the median, and by about 0.3 e at most, in perchlorates, where our DFT code's match a calculation with all the electrons."}, "notes": ["A Bader charge is not an oxidation state: in a salt it's usually smaller, and in an alloy it also counts how the atoms share the space.", "Our own script averages the atoms' charges, and gives any maximum of the density on a bond between two like atoms of a non-metal or metalloid to those atoms.", "Electrons between the atoms, as in an electride, count as an atom's unless the density has a maximum there."], "caution": "The crystal's structure or ground state is in some doubt; see the notes after the results.", "values": {"mean_charges_e": {"Sc": 1.56, "Cu": -0.52}, "mean_basin_volumes_Å3": {"Sc": 10.2, "Cu": 15.1}}, "structure": {"origin_choice": 2, "cell": {"a": 4.403, "b": 5.405, "c": 4.661}, "sites": [["Sc", "2a", 0.25, 0.25, 0.1484], ["Cu", "2b", 0.25, 0.75, 0.1954], ["Cu", "4e", 0.25, 0.5032, 0.6541]], "relaxed_in": "r²SCAN", "starting_structure": "a calculated one from the Open Quantum Materials Database"}, "ground_state": {"method": "r²SCAN", "program": "our DFT code", "energy_above_hull_meV_per_atom": 35, "magnetic_order": "none"}, "notes_on_the_results": {"notes": ["The remaining notes are on the crystal's structure and ground state.", "Learned potentials relaxed some other structures of this formula and put them higher, and DFT didn't calculate them, so one may still be lower."]}, "run_times": {"this_property": ["Our DFT code, r²SCAN single point with Bader charges (8 atoms, 784 k-points): 28 s on 4 vCPUs (AMD EPYC)."]}}